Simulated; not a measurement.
{"formula": "PdAg2Au", "space_group": "I4/mmm", "property": "Mössbauer parameters", "of": {"nucleus": "197Au"}, "method": {"name": "r²SCAN", "program": "dft", "known_error": "Those of linear gold(I) were 11 to 38% too small, and those of square-planar gold(III) up to 1.9 mm/s off, most of all where the measured one is near zero."}, "notes": ["Spin–orbit coupling is left out, which can move the gradients at and beside Au. In our tests it moved some heavy elements' by next to nothing, and Bi's in Bi₂Se₃ by over half."], "values": {"sites": {"Au": {"isomer_shift_mm_per_s": null, "quadrupole_splitting_mm_per_s": 0.82, "Vzz_1e21_V_per_m2": 7.75, "asymmetry": 0, "Vzz_axis": "along c"}}}, "structure": {"cell": {"a": 4.059, "c": 8.087}, "sites": [["Pd", "2a", 0, 0, 0], ["Ag", "4d", 0, 0.5, 0.25], ["Au", "2b", 0, 0, 0.5]], "relaxed_in": "r²SCAN", "starting_structure": "a calculated one from the Alexandria database"}, "ground_state": {"method": "r²SCAN", "program": "dft", "energy_above_hull_meV_per_atom": 0, "magnetic_order": "none"}, "notes_on_the_results": {"notes": ["The parameters are for atoms at rest. Velocities are for the γ ray of 77.3 keV. The splitting has the sign of eQVzz, for the ground level's tabulated quadrupole moment Q of +547 mb (Stone, IAEA, INDC(NDS)-0833, 2021).", "At Au the isomer shift comes out as +1.04 mm/s.", "By Löwdin's projections in the DFT code, Au's d orbitals hold 9.79 electrons, and dxy + dx²−y² − (dxz + dyz)/2 − dz² is 0.00, with z along the axis of Vzz. These counts move charge from anions to cations, so they compare only between sites with like neighbours, and to about 0.03 electron. A positive imbalance makes Vzz more positive, but uneven p orbitals, which aren't counted, often outweigh it.", "The isomer shift is against a source in Pt, from the density at the nucleus by a straight line that is fitted to the measured shifts of 12 sites. It misses those by nearly a fifth of their range, so the shift isn't given as a value."]}, "run_times": {"this_property": ["r²SCAN single point with electric field gradients (4 atoms, 16,000 k-points): 1.9 min on 4 vCPUs (Intel Xeon).", "r²SCAN single point with electric field gradients on a coarser k-mesh as a check (4 atoms, 5,488 k-points): 36 s on 4 vCPUs (Intel Xeon).", "r²SCAN single point (4 atoms, 3,200 k-points): 46 s on 4 vCPUs (Intel Xeon).", "Together these used 13 vCPU-minutes."]}}